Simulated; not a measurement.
{"formula": "Ca(H2PO4)2·H2O", "space_group": "P-1", "property": "refractive index and optical absorption", "method": {"name": "r²SCAN+rVV10 by independent particles, moved to HSE06's gap, without excitons, local fields, phonons or spin–orbit coupling", "program": "dft", "known_error": "In our tests on 54 crystals with direct gaps over 1.2 eV, it missed the refractive index measured below the gap by 3% on average, while Abbe numbers were about a quarter too high, and absorption near the edge was often only half the measured."}, "notes": ["Local fields would lower the index and the absorption most for light polarised perpendicular to its layers. In our tests on four layered semiconductors, that index less the one within the layers was 0.2 to 0.6 too high, so a large birefringence may be half the real one, and a small one many times too small or of the wrong sign.", "The onsets share the error of HSE06's gap. In our tests on 19 crystals other than halides to which it gave over 6 eV, HSE06 missed the measured gap, mostly an edge of absorption, by 0.65 eV on average, and was usually too narrow.", "The remaining notes are on the crystal's structure and ground state.", "The gap in r²SCAN+rVV10 is typically 20 to 30% too narrow, by our tests."], "values": {"refractive_index_at_long_wavelengths": 1.53, "electronic_permittivity": 2.34, "refractive_index_at_589_nm": 1.54, "refractive_index_at_589_nm_by_polarisation": {"at 37° from b": 1.52, "at 47° from c": 1.54, "at 37° from a": 1.56}, "birefringence_at_long_wavelengths": 0.037, "birefringence_at_589_nm": 0.038, "abbe_number": 88, "onset_of_direct_absorption_at_1_per_μm_eV": 8.51, "onset_above_band_gap_eV": 0.98, "onset_of_direct_absorption_at_10_per_μm_eV": 9.44, "direct_absorption_at_589_nm_per_μm": 0, "efficiency_of_an_ideal_solar_cell_0.5_μm_thick_by_direct_absorption_percent": 0.0}, "measured": ["Measured: refractive index 1.5292."], "structure": {"cell": {"a": 5.582, "b": 6.139, "c": 11.851, "alpha": 93.12, "beta": 96.38, "gamma": 114.05}, "sites": [["Ca", "2i", 0.0388, 0.2746, 0.1035], ["H", "2i", 0.0462, 0.2147, 0.4922], ["H", "2i", 0.0494, 0.639, 0.3079], ["H", "2i", 0.1611, 0.618, 0.6948], ["H", "2i", 0.3105, 0.4338, 0.7927], ["H", "2i", 0.3416, 0.7928, 0.522], ["H", "2i", 0.4363, 0.0452, 0.1954], ["P", "2i", 0.2708, 0.1136, 0.3738], ["P", "2i", 0.4692, 0.2226, 0.902], ["O", "2i", 0.0698, 0.5015, 0.7458], ["O", "2i", 0.1504, 0.2763, 0.4288], ["O", "2i", 0.1735, 0.8716, 0.4216], ["O", "2i", 0.2143, 0.0984, 0.2456], ["O", "2i", 0.2384, 0.1593, 0.9671], ["O", "2i", 0.253, 0.6718, 0.0348], ["O", "2i", 0.4061, 0.9779, 0.8281], ["O", "2i", 0.4178, 0.7538, 0.594], ["O", "2i", 0.4787, 0.4153, 0.817]], "relaxed_in": "r²SCAN+rVV10", "starting_structure": "a measured one from the Crystallography Open Database"}, "ground_state": {"method": "r²SCAN+rVV10", "program": "dft", "energy_above_hull_meV_per_atom": 0, "magnetic_order": "none"}, "notes_on_the_results": {"notes": ["Every transition is moved up by 1.34 eV, which makes the least direct gap 7.58 eV, as in HSE06. The band gap in HSE06 is 7.54 eV, and without phonons nothing is absorbed between the two.", "The transition across r²SCAN+rVV10's least direct gap, at Γ, is forbidden or nearly so: its Kane energy 2|p|²/m is under 0.01 eV. The first transition at that point whose mean Kane energy is 1 eV or more lies 1.21 eV higher.", "Direct absorption that is under 1 per μm, but can still matter in a thick piece, begins at the least direct gap of 7.58 eV.", "Some polarisation reaches 1 per μm at 8.33 eV, and at 8.77 eV all of them do, a spread of 0.44 eV. The first polarisation lies at 25° from c and the last at 52° from b, 82° apart.", "Up to 15 eV, the mean ε₂, smoothed, has a peak of 2.7 at 11.6 eV."]}, "run_times": {"this_property": ["HSE06 single point with band energies (36 atoms, 18 k-points, bands at 6 k-points): 26 s on 16 vCPUs (AMD EPYC).", "r²SCAN+rVV10 single point with independent-particle optics, 2 runs (36 atoms, 60 k-points): 27 s (1 k-point for the optics, 74 empty bands) and 4.7 min (104 empty bands) on 16 vCPUs (AMD EPYC).", "Together these used 89 vCPU-minutes."]}}